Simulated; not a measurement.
{"property": "binding energies and charge levels of a defect pair", "host": "bixbyite In₂O₃", "formula": "In2O3", "space_group": "Ia-3", "defect": "an interstitial F next to an interstitial F", "symbol": "F_i–F_i", "method": "The defects' values and the gaps are calculated by DFT, and not measured. The main ones are the hybrid HSE06's, with PBE0's and r²SCAN's beside them where those were obtained. The program is the DFT code, a plane-wave PAW code, at 420 eV, with one mean-value k-point in each supercell. In every functional the cell is held at r²SCAN's lattice, and the host's sites and the distances between them are r²SCAN's. At each charge r²SCAN relaxed many starts in the small cell (sites, bonds made or broken, spins and random moves), and the best of those in the main cell. HSE06 then relaxed the best few at the charges that might be stable, with further starts where a carrier might settle on one atom. PBE0, whose gap is wider, relaxed HSE06's lowest states again. Charged cells have Kumagai and Oba's correction (Phys. Rev. B 89, 195205), by our own code, with the static permittivity. Band edges are the perfect crystal's in the same functional, a hybrid's from a coarse mesh plus r²SCAN's change to a fine one, and they aren't shifted to the measured gap. As a check of the size, r²SCAN's lowest structures were relaxed again in the large cell. There is no spin–orbit coupling, dispersion term or vibrational energy. Each run's spin is collinear and fixed. Open shells with no net spin were tried only on dangling bonds in a covalent crystal, or where some moments had turned over by themselves. Holes on separate anions were mostly tried only with parallel spins, so their net spin is undecided.", "known_error": "Against 60 measured levels of pairs, most of them in Si and none a deep one in an oxide, this method's HSE06 missed by 0.09 eV on average and by at most 0.42, so close levels or spins may be in the wrong order, and 14 of the 60 came out metastable or at or beyond a band's edge. Against 18 measured binding energies HSE06 missed by 0.21 eV on average and by at most 0.74, nearly always binding too strongly. Other functionals' values weren't checked against measurements. Levels in wide-gap oxides and nitrides are probably less sure, since they move with the share of exact exchange. The large cell moved about 95% of r²SCAN's levels and bindings by 0.09 eV or less, though it tends to move a layered host's further. Searching 61 defects again, with three times the random moves, found a lower state in HSE06 for 5 of them, by 0.2 to 0.5 eV, and at 7 of 183 stable charges.", "definitions": "The two parts are nearest neighbours of their kinds of site, and an interstitial lies beside its partner or on an atom beside it. A binding energy is the separate parts' energy less the pair's, so it's positive where they attract. At a fixed charge the parts share it in the cheapest way that their counted states allow, which may leave a hole (h⁺) or an electron (e⁻) to the crystal. At a given Fermi level each has its own stable charge, and electrons come and go at that level. A neutral defect is the lowest of its neutral state and its charged ones with their carriers given to the crystal, at the band's edge or self-trapped. Each charge has the lowest sites, shape and spin that were found for it, so a level may join states on unlike sites. Levels are thermodynamic. Stable charges, structures and unlabelled values are HSE06's. A level at or just beyond an edge is of a localised state, and may lie inside the real gap, above all where HSE06's is too narrow. Another functional's values are for the same charges, from its own valence band, and may lie outside its own gap. They're left out where no such state was obtained in it, or its lowest isn't counted. A state isn't counted if a carrier has over 30% of its weight spread on the far half of the atoms, so shallow, hydrogen-like levels are missing, and such a donor or acceptor shows as charged across the gap. Nor is one in which the host breaks down at an extreme charge, by joining its anions with more holes than the parts bring or by further atoms leaving their sites, though most that have a milder charge's shape do count, as do most pairs with v_O at +2. Such states weren't searched in full. A state's energy is its cell's less the perfect cell's, with its electrons exchanged at the valence band's top and no reservoir for its atoms. Its nearest atoms are in Å from its middle. An atom's moment is the spin in its share of the cell, which can be a neighbour's dangling bond's. A small v is a vacancy.", "notes_with_values_in_HSE06_unless_they_name_another_method": ["Some of these results are doubtful; see the notes after them."], "band_gap_eV": {"HSE06": 2.6, "PBE0": 3.3, "r2SCAN": 1.66}, "binding_energies": {"at_fixed_charge": [{"reaction": "F_i(0) + F_i(+1) → F_i–F_i(+1)", "binding_eV": {"HSE06": 0.12, "PBE0": 0.12}}, {"reaction": "F_i(0) + F_i(0) → F_i–F_i(0)", "binding_eV": {"HSE06": 0.12, "PBE0": 0.12, "r2SCAN": 0.11, "r2SCAN_in_the_large_cell": 0.12}}, {"reaction": "F_i(-1) + F_i(0) → F_i–F_i(-1)", "binding_eV": {"HSE06": 0.2, "PBE0": 0.2, "r2SCAN": 0.18, "r2SCAN_in_the_large_cell": 0.2}}, {"reaction": "F_i(-1) + F_i(-1) → F_i–F_i(-2)", "binding_eV": {"HSE06": -0.21, "PBE0": -0.21, "r2SCAN": -0.21, "r2SCAN_in_the_large_cell": -0.2}}], "by_fermi_level_in_HSE06": [{"fermi_level": "the host's own trapped hole's", "reaction": "F_i(+1) + F_i(+1) + e⁻ → F_i–F_i(+1)", "binding_eV": {"HSE06": -0.01}}, {"fermi_level": "mid-gap", "reaction": "F_i(-1) + F_i(-1) → F_i–F_i(-1) + e⁻", "binding_eV": {"HSE06": -0.11}}, {"fermi_level": "the conduction band's bottom", "reaction": "F_i(-1) + F_i(-1) → F_i–F_i(-2)", "binding_eV": {"HSE06": -0.21}}], "between_neutral_defects_in_HSE06": {"binding_eV": {"HSE06": 0.12}, "with_their_carriers_in_the_crystal": []}}, "stable_charges_in_HSE06": [1, 0, -1, -2], "charge_transition_levels": [{"transition": "(+1/0)", "above_valence_band_eV": {"HSE06": 0.24, "PBE0": 0.61}, "below_conduction_band_in_HSE06_eV": 2.36}, {"transition": "(0/-1)", "above_valence_band_eV": {"HSE06": 0.92, "PBE0": 1.3, "r2SCAN": 0.21, "r2SCAN_in_the_large_cell": 0.22}, "below_conduction_band_in_HSE06_eV": 1.69}, {"transition": "(-1/-2)", "above_valence_band_eV": {"HSE06": 1.39, "PBE0": 1.78, "r2SCAN": 0.68, "r2SCAN_in_the_large_cell": 0.7}, "below_conduction_band_in_HSE06_eV": 1.21}], "parts_alone": {"F_i": {"stable_charges_in_HSE06": [1, 0, -1], "charge_transition_levels": [{"transition": "(+1/0)", "above_valence_band_eV": {"HSE06": 0.24, "PBE0": 0.61}, "below_conduction_band_in_HSE06_eV": 2.36}, {"transition": "(0/-1)", "above_valence_band_eV": {"HSE06": 0.99, "PBE0": 1.37, "r2SCAN": 0.29, "r2SCAN_in_the_large_cell": 0.3}, "below_conduction_band_in_HSE06_eV": 1.61}]}}, "states": [{"method": "HSE06", "charge": 1, "stable_for_fermi_levels_eV": [0.0, 0.24], "net_spin_μB": 1, "structure": "One F lies between the sites, with 3 In at 2.21 to 2.43 Å and 5 O at 2.37 to 2.79 Å. One F lies between the sites, with 3 In at 2.12 to 2.60 Å and 4 O at 2.29 to 2.70 Å. Those two atoms are 5.14 Å apart. Of the host's other atoms, these have drawn apart: In–O from 2.21 to 3.04 Å and In–O from 2.21 to 3.22 Å. Its largest moments, in μB, are 0.87 on O, 0.86 on O, -0.57 on O and -0.30 on O. With opposed moments it may be a broken-symmetry stand-in, in which case the true spin state and the gaps to other spins may differ.", "energy_eV": {"HSE06": -1610.966}, "of_which_Kumagai_Oba_correction_eV": 0.226, "nearest_atoms": ["F -0.61 -2.49 -0.20", "F 0.61 2.49 0.20", "In -0.03 0.81 -0.93", "In 0.31 3.93 1.80", "In -2.40 -1.47 -0.98", "In 0.67 -4.23 -0.72", "O -1.34 2.60 1.41", "O -0.76 -3.68 -2.24", "In 0.15 -1.22 1.73", "O 1.59 -2.86 0.91", "O 1.44 1.79 -2.06", "O -1.40 -0.16 0.42", "O 1.87 4.72 0.44", "In 2.67 3.43 -1.07", "O 1.34 2.30 2.79", "O -0.94 -5.16 0.35", "O 1.40 -0.17 0.32", "O -3.31 -2.67 0.47", "O -1.35 2.27 -1.87", "O -0.96 -0.58 -2.35", "O -0.82 -2.81 2.70", "O 1.79 -2.75 -1.93", "O -0.97 5.05 0.36", "In 2.71 0.95 1.76", "In -2.27 -4.13 1.74", "O 4.03 -3.19 0.38"], "next_state_found": {"method": "HSE06", "higher_by_eV": {"HSE06": 0.04}, "net_spin_μB": 3, "structure": "One F lies between the sites, with 3 In at 2.15 to 2.57 Å and 4 O at 2.38 to 2.71 Å. One F lies between the sites, with 3 In at 2.12 to 2.61 Å and 5 O at 2.29 to 2.75 Å. Those two atoms are 4.75 Å apart. Of the host's other atoms, these have drawn apart: In–O from 2.21 to 3.10 Å and In–O from 2.21 to 3.27 Å. Its largest moments, in μB, are 0.88 on O, 0.85 on O, 0.56 on O and 0.30 on O."}}, {"method": "HSE06", "charge": 0, "stable_for_fermi_levels_eV": [0.24, 0.92], "net_spin_μB": 2, "structure": "One F lies between the sites, with 3 In at 2.11 to 2.70 Å and 4 O at 2.28 to 2.69 Å. One F lies between the sites, with 3 In at 2.12 to 2.63 Å and 5 O at 2.30 to 2.74 Å. Those two atoms are 4.61 Å apart. Of the host's other atoms, these have drawn apart: In–O from 2.21 to 3.18 Å and In–O from 2.21 to 3.28 Å. Its largest moments, in μB, are 0.87 on O and 0.86 on O.", "energy_eV": {"HSE06": -1610.721}, "of_which_Kumagai_Oba_correction_eV": 0, "nearest_atoms": ["F -0.68 -2.21 0.00", "F 0.68 2.21 0.00", "In 0.45 -1.69 1.71", "In 0.10 0.52 -1.16", "In -2.28 -1.96 -1.39", "In 0.40 3.64 1.60", "O -1.71 -0.18 -0.07", "O -1.25 2.31 1.24", "O 1.54 1.54 -2.26", "O 1.57 -3.16 0.68", "O 1.96 4.44 0.24", "O -0.91 -3.56 -2.20", "In 2.77 3.15 -1.28", "O -3.25 -2.98 0.22", "In 0.62 -4.38 -0.93", "O 1.42 2.02 2.60", "O 1.43 -0.42 0.18", "O -0.79 -3.14 2.63", "O -1.25 2.02 -2.07", "O -0.85 -0.77 -2.59", "O -0.87 4.75 0.16", "In 2.78 0.69 1.55"], "next_state_found": {"method": "HSE06", "higher_by_eV": {"HSE06": 0.54}, "net_spin_μB": 2, "structure": "One O lies between the sites, with 4 O at 2.14 to 2.71 Å, 3 In at 2.23 to 2.50 Å and 1 F at 2.42 Å. One F lies between the sites, with 2 In at 2.08 to 2.11 Å and 2 O at 2.42 to 2.65 Å. One F lies between the sites, with 4 In at 2.23 to 2.43 Å and 6 O at 2.43 to 2.56 Å. A 4-fold site of O is empty, 1.46 Å from the O, 1.12 Å from the F and 4.39 Å from the F. Its largest moments, in μB, are 1.09 on O, 0.36 on O and 0.36 on O."}}, {"method": "HSE06", "charge": -1, "stable_for_fermi_levels_eV": [0.92, 1.39], "net_spin_μB": 1, "structure": "One F lies between the sites, with 3 In at 2.12 to 2.59 Å and 4 O at 2.31 to 2.72 Å. One F lies between the sites, with 4 In at 2.19 to 2.55 Å and 6 O at 2.45 to 2.63 Å. Those two atoms are 5.29 Å apart. Of the host's other atoms, these have drawn apart: In–O from 2.21 to 3.20 Å. Its largest moments, in μB, are 0.87 on O.", "energy_eV": {"HSE06": -1609.805}, "of_which_Kumagai_Oba_correction_eV": 0.035, "nearest_atoms": ["F -0.72 2.55 -0.04", "F 0.72 -2.55 0.04", "In -0.08 0.84 -1.14", "In -0.42 3.94 1.57", "In -0.31 -1.29 1.51", "In 2.17 -1.61 -1.31", "In -0.63 -4.07 -0.94", "O 1.23 2.61 1.19", "O -1.63 -2.79 0.67", "O 0.84 -3.26 -2.30", "O 1.31 -0.14 0.13", "O -1.55 1.83 -2.29", "In 2.16 -4.07 1.50", "O 3.27 -2.66 0.21", "O -2.00 4.75 0.21", "O 0.77 -2.80 2.62", "In -2.79 3.45 -1.31", "O 0.87 -5.17 0.12", "O -1.45 2.32 2.56", "O -1.52 -0.11 0.10", "O 1.24 2.34 -2.10", "O 0.84 5.06 0.12"], "next_state_found": {"method": "HSE06", "higher_by_eV": {"HSE06": 0.11}, "net_spin_μB": 1, "structure": "One F lies between the sites, with 4 In at 2.22 to 2.41 Å and 6 O at 2.45 to 2.56 Å. One F lies between the sites, with 3 In at 2.14 to 2.56 Å and 5 O at 2.26 to 2.71 Å. Those two atoms are 4.94 Å apart. Of the host's other atoms, these have drawn apart: In–O from 2.21 to 3.08 Å. Its largest moments, in μB, are 0.86 on O."}}, {"method": "HSE06", "charge": -2, "stable_for_fermi_levels_eV": [1.39, 2.6], "net_spin_μB": 0, "structure": "One F lies between the sites, with 4 In at 2.22 to 2.44 Å and 6 O at 2.45 to 2.56 Å. One F lies between the sites, with 4 In at 2.22 to 2.44 Å and 6 O at 2.45 to 2.56 Å. Those two atoms are 5.49 Å apart.", "energy_eV": {"HSE06": -1608.413}, "of_which_Kumagai_Oba_correction_eV": 0.349, "nearest_atoms": ["F -1.06 2.53 0.00", "F 1.06 -2.53 0.00", "In 0.03 -1.18 1.42", "In 0.32 1.13 -1.02", "In 2.47 -1.50 -1.37", "In -2.49 3.56 -1.37", "In -0.32 -3.96 -1.02", "In -0.05 3.93 1.42", "In -2.47 1.12 1.41", "In 2.47 -3.95 1.41", "O -1.17 1.94 -2.37", "O -1.31 -2.69 0.59", "O 1.15 -3.15 -2.37", "O -1.67 4.91 0.10", "O 1.65 -0.14 0.10", "O 1.32 2.52 0.64", "O 3.60 -2.56 0.12", "O -1.11 2.42 2.55", "O -1.17 -0.02 0.03", "O 1.09 -2.68 2.55", "O 1.18 -5.08 0.03", "O -3.62 2.51 0.13"], "next_state_found": {"method": "HSE06", "higher_by_eV": {"HSE06": 0.12}, "net_spin_μB": 0, "structure": "One F lies between the sites, with 4 In at 2.26 to 2.40 Å and 6 O at 2.46 to 2.55 Å. One F lies between the sites, with 4 In at 2.26 to 2.40 Å and 6 O at 2.46 to 2.55 Å. Those two atoms are 3.71 Å apart."}}], "search": {"charges_tried": [-4, -3, -2, -1, 0, 1, 2], "r2SCAN_relaxations_in_the_small_cell": 495, "r2SCAN_relaxations_in_the_main_cell": 45, "HSE06_relaxations": 39}, "host_crystal": {"lattice": "relaxed in r²SCAN", "primitive_cell_Å": ["5.0785 5.0785 5.0785", "5.0785 -5.0785 -5.0785", "-5.0785 5.0785 -5.0785"], "atoms_Å": ["In 0.0000 0.0000 0.0000", "In 0.0000 5.0785 0.0000", "In 0.0000 0.0000 -5.0785", "In 5.0785 0.0000 0.0000", "In -2.1945 5.0785 -2.5393", "In 7.2731 0.0000 -2.5393", "In 2.1945 0.0000 -2.5393", "In 2.8840 5.0785 -2.5393", "In 2.5393 2.8840 0.0000", "In 2.5393 2.1945 -5.0785", "In 7.6178 2.1945 0.0000", "In -2.5393 2.8840 -5.0785", "In 0.0000 2.5393 -7.2731", "In 5.0785 2.5393 2.1945", "In 5.0785 2.5393 -2.8840", "In 0.0000 2.5393 -2.1945", "O 0.9685 1.4232 -3.7361", "O 4.1100 3.6553 -1.3424", "O -0.9685 3.6553 -3.7361", "O 6.0471 1.4232 -1.3424", "O 0.9685 8.7339 -1.3424", "O 4.1100 -3.6553 -3.7361", "O -0.9685 6.5017 -1.3424", "O 6.0471 -1.4232 -3.7361", "O 1.3424 6.0471 -3.6553", "O 3.7361 -0.9685 -1.4232", "O 1.3424 4.1100 -1.4232", "O 3.7361 0.9685 -3.6553", "O 3.7361 6.0471 3.6553", "O 1.3424 -0.9685 -8.7339", "O 3.7361 4.1100 1.4232", "O 1.3424 0.9685 -6.5017", "O 1.4232 6.4210 0.9685", "O 3.6553 -1.3424 -6.0471", "O 3.6553 6.4210 -0.9685", "O 1.4232 -1.3424 -4.1100", "O 3.6553 3.7361 -4.1100", "O 1.4232 1.3424 -0.9685", "O 1.4232 3.7361 -6.0471", "O 3.6553 1.3424 0.9685"], "static_permittivity_in_r2SCAN_xx_yy_zz": [10.5, 10.5, 10.5], "supercells": {"small": {"atoms": 80, "nearest_image_Å": 10.2}, "main": {"atoms": 160, "nearest_image_Å": 14.4, "matrix": [[-1, 1, 0], [-1, -1, -2], [-1, -2, -1]], "k_point": [-0.02, 0.52, -0.25]}, "large": {"atoms": 320, "nearest_image_Å": 17.6}}}, "notes_on_the_results": {"notes_with_values_in_HSE06_unless_they_name_another_method": ["F_i–F_i(+1) is metastable: in r²SCAN the same atoms are 1.51 eV lower as another defect, which isn't counted and wasn't itself searched. There: One O lies between the sites, with 1 O at 1.33 Å and 1 In at 2.13 Å. One F lies between the sites, with 3 In at 2.08 to 2.43 Å and 3 O at 2.43 to 2.58 Å. One F lies 0.47 Å from a 4-fold site of O, with 3 In at 2.15 to 2.27 Å and 3 O at 2.40 to 2.67 Å. Of the host's other atoms, these have drawn apart: In–O from 2.21 to 2.99 Å. Its largest moments, in μB, are 0.51 on O and 0.32 on O.", "F_i–F_i(+1) has another spin within 0.1 eV, so its spin is undecided.", "F_i–F_i(0) is metastable: in r²SCAN the same atoms are 1.37 eV lower as another defect, which isn't counted and wasn't itself searched. There: One O lies between the sites, with 1 O at 1.49 Å and 2 In at 2.09 to 2.21 Å. One F lies between the sites, with 4 In at 2.16 to 2.74 Å, 1 F at 2.43 Å and 4 O at 2.48 to 2.64 Å. One F lies 0.66 Å from a 4-fold site of O, with 3 In at 2.14 to 2.29 Å, 1 F at 2.43 Å and 2 O at 2.65 to 2.71 Å. Of the host's other atoms, these have drawn apart: In–O from 2.21 to 3.00 Å.", "In r²SCAN, at some Fermi levels, the atoms of F_i–F_i are lower as another defect of charge +2, which isn't counted. There: One O lies between the sites, with 1 O at 1.42 Å and 2 In at 2.24 to 2.28 Å. One F lies 0.72 Å from a 4-fold site of O, with 3 In at 2.12 to 2.31 Å and 5 O at 2.43 to 2.71 Å. One F lies 0.38 Å from a 4-fold site of O, with 4 In at 2.17 to 2.47 Å and 4 O at 2.38 to 2.75 Å. One O lies between the sites, with 2 O at 1.42 to 1.44 Å and 1 In at 2.20 Å. Of the host's other atoms, these have drawn apart: In–O from 2.21 to 2.97 Å.", "F_i(+1) is metastable: in r²SCAN the same atoms are 1.06 eV lower as another defect, which isn't counted and wasn't itself searched. There: One O lies between the sites, with 1 O at 1.49 Å and 2 In at 2.11 to 2.16 Å. One F lies on a 4-fold site of O, with 4 In at 2.28 to 2.37 Å and 6 O at 2.54 to 2.93 Å. Those two atoms are 2.54 Å apart. Of the host's other atoms, these have drawn apart: O–In from 2.21 to 2.96 Å.", "In r²SCAN, at some Fermi levels, the atoms of F_i are lower as another defect of charge +1, which isn't counted. There: One O lies between the sites, with 1 O at 1.49 Å and 2 In at 2.11 to 2.16 Å. One F lies on a 4-fold site of O, with 4 In at 2.28 to 2.37 Å and 6 O at 2.54 to 2.93 Å. Those two atoms are 2.54 Å apart. Of the host's other atoms, these have drawn apart: O–In from 2.21 to 2.96 Å.", "In HSE06 the host traps a hole by itself, 0.11 eV from the band's edge, so a further one that a defect holds no more than 0.05 eV deeper isn't counted."]}, "run_times": ["search of many r²SCAN relaxations, four at a time, in the small cell, 9 runs (81 to 82 atoms): 663 to 4,976 s each on 16 vCPUs (AMD EPYC, Intel Xeon).", "r²SCAN relaxation, in the main cell, 46 runs: 64 to 819 s each on 8 vCPUs (AMD EPYC, Intel Xeon).", "HSE06 band edges, in the primitive cell (40 atoms): 15 s on 32 vCPUs (AMD EPYC).", "r²SCAN band edges, in the primitive cell, 2 runs (40 atoms): 7 to 12 s each on 32 vCPUs (AMD EPYC).", "HSE06 relaxation, in the main cell, 40 runs: 6 to 58 s each on one H100.", "r²SCAN relaxation, in the large cell: 54 s on 32 vCPUs (AMD EPYC).", "r²SCAN relaxation, in the large cell, 5 runs: 6 to 18 s each on one H100.", "PBE0 relaxation, in the main cell, 6 runs: 7 to 16 s each on one H100.", "PBE0 band edges, in the primitive cell (40 atoms): 12 s on 32 vCPUs (AMD EPYC)."]}